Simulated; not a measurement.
{"material": "amorphous Be₀.₉Ti₀.₁O₀.₉₄N₀.₁ on GaN", "family": "amorphous insulators on GaN and silicon carbide", "design": {"channel": "GaN", "host": "Be", "guest": "Ti", "share": 0.1, "nitrogen": 0.1}, "what": "one cell of amorphous Be₀.₉Ti₀.₁O₀.₉₄N₀.₁", "formula": "Be64Ti7N8O66", "method": "Quenched from the melt with the learned potential PET-MAD, which also gave the vibrations, and relaxed with its cell in r²SCAN (our DFT code). The gap with vibrations is from one snapshot, so its difference from the gap at rest is noisy. A gap is at Γ. It passes over one filled level for every 20 anions, and up to as many empty ones that are spread over fewer than ten atoms. The optical permittivity is from r²SCAN in VASP.", "check_against_measurements": {"summary": "Barriers for holes were compared with 18 photoemission values from three groups, mostly of simple oxides on GaN. A change of insulator within one group's values was 0.63 eV off, against 1.03 eV for predicting no change, but among the metal oxides alone it was hardly better than predicting no change. Barriers for electrons failed the same check (1.6 eV off, no better than no change), and oxynitrides, the interface's own dipole and the other properties are unchecked.", "properties": {"barrier for holes": {"bar": "missed, with an error in a change of 0.63 eV, where 0.5 was allowed and predicting no change gives 1.03", "least_change_taken_as_resolved": "0.65 eV"}}, "failed": {"barrier for electrons": "an error in a change of 1.63 eV, against a bar of 0.50 and 1.60 for predicting no change"}}, "known_limit": "Against 12 measured cases on GaN and SiC, ten of this method's conduction edges were within about 0.8 eV, as often high as low. MgO's was about 3 eV too low, and that of an oxide of Al and Ti 1.5 eV too high. So a change in the barrier for electrons between insulators was no better than predicting none.", "caveats": ["By our own rule, a cell is partly crystallised if its cations' strongest Bragg peak is over half a perfect crystal's. Glassy ones have 0.15 to 0.4 of it, and some lie between.", "The hybrid's gaps of these glasses can miss those of real films by about 2 eV either way. Silica's is 9.9 eV against a measured 8.9 (Afanas'ev and Stesmans, 2000), and MgO's barriers on GaN are 2.3 eV for holes and 0.1 for electrons, against a measured 1.2 and 2.8 (Supardan and colleagues, 2019)."], "quench_ps": 15.0, "partly_crystallised": false, "density_g_cm3": 2.609, "optical_permittivity_zz": 3.196, "gap_ev": {"r2scan": 3.205, "hse06": 4.374, "dielectric_dependent_pbe0": 5.741, "dielectric_dependent_pbe0_with_vibrations": 5.962}, "cations": {"Be": {"anions_around": 3.516, "median_bond_angstrom": 1.604}, "Ti": {"anions_around": 5.0, "median_bond_angstrom": 1.935}}, "largest_force_left_ev_angstrom": 0.033, "structure_from_learned_potential": {"lattice_angstrom": [[11.012, 0.0, 0.0], [0.0, 11.012, 0.0], [0.0, 0.0, 11.012]], "sites_fractional": [["Be", 0.1143, 0.9769, 0.4596], ["Be", 0.2599, 0.4756, 0.755], ["O", 0.5856, 0.2958, 0.9861], ["O", 0.5237, 0.8983, 0.8123], ["O", 0.726, 0.0314, 0.8373], ["O", 0.5443, 0.8146, 0.4327], ["O", 0.8713, 0.8629, 0.9464], ["O", 0.1144, 0.2582, 0.2523], ["Be", 0.4316, 0.5737, 0.8797], ["O", 0.5777, 0.3691, 0.7722], ["O", 0.0766, 0.8438, 0.4258], ["Be", 0.8176, 0.6562, 0.6427], ["O", 0.5165, 0.1182, 0.1499], ["Ti", 0.6402, 0.1773, 0.5254], ["O", 0.9751, 0.3815, 0.8152], ["O", 0.953, 0.1405, 0.8469], ["O", 0.1901, 0.1194, 0.9283], ["Be", 0.6861, 0.1945, 0.3123], ["Be", 0.3918, 0.9205, 0.8673], ["Be", 0.876, 0.4937, 0.7988], ["Ti", 0.7423, 0.935, 0.6077], ["O", 0.3727, 0.4516, 0.6652], ["Be", 0.1746, 0.0456, 0.0479], ["O", 0.2602, 0.0771, 0.1609], ["Be", 0.299, 0.726, 0.7248], ["O", 0.3429, 0.6353, 0.3365], ["O", 0.1077, 0.5343, 0.9744], ["N", 0.4263, 0.7081, 0.629], ["Be", 0.0677, 0.7309, 0.5436], ["Be", 0.1515, 0.8288, 0.8055], ["Be", 0.7122, 0.3961, 0.2133], ["Be", 0.8684, 0.6705, 0.4198], ["Be", 0.6551, 0.4911, 0.7792], ["N", 0.4222, 0.4325, 0.4112], ["Be", 0.423, 0.2869, 0.4384], ["Be", 0.5331, 0.3903, 0.3167], ["O", 0.9357, 0.1735, 0.1752], ["N", 0.6067, 0.0346, 0.6193], ["O", 0.1295, 0.4984, 0.668], ["Ti", 0.2355, 0.7659, 0.374], ["Be", 0.9153, 0.0201, 0.1429], ["Be", 0.6347, 0.0151, 0.1392], ["O", 0.9754, 0.2214, 0.4356], ["O", 0.3289, 0.0844, 0.5912], ["Be", 0.4639, 0.3707, 0.0353], ["Ti", 0.5594, 0.7561, 0.7314], ["Be", 0.651, 0.5899, 0.3117], ["Be", 0.0767, 0.2946, 0.501], ["Be", 0.0068, 0.641, 0.9445], ["Be", 0.8072, 0.1847, 0.0954], ["O", 0.2596, 0.436, 0.2179], ["Be", 0.8464, 0.0779, 0.7844], ["O", 0.3449, 0.2278, 0.3121], ["O", 0.5967, 0.8982, 0.2095], ["Be", 0.9719, 0.8349, 0.3233], ["Be", 0.2038, 0.6437, 0.9496], ["O", 0.711, 0.2567, 0.1909], ["Be", 0.2188, 0.2579, 0.9469], ["Be", 0.9405, 0.2687, 0.9054], ["Be", 0.679, 0.7728, 0.4621], ["O", 0.0526, 0.5081, 0.2096], ["Be", 0.4627, 0.1412, 0.2893], ["O", 0.077, 0.3002, 0.0063], ["O", 0.7412, 0.4886, 0.894], ["Be", 0.8331, 0.7543, 0.0199], ["O", 0.2075, 0.041, 0.3736], ["O", 0.3153, 0.8618, 0.4799], ["O", 0.6603, 0.4507, 0.3253], ["Be", 0.0607, 0.6182, 0.7201], ["O", 0.829, 0.2783, 0.9891], ["O", 0.3788, 0.9849, 0.9955], ["N", 0.7677, 0.0393, 0.0869], ["Ti", 0.6363, 0.5779, 0.0104], ["Be", 0.3473, 0.3219, 0.1902], ["Be", 0.5923, 0.0302, 0.7813], ["Be", 0.3314, 0.0128, 0.4672], ["Be", 0.7308, 0.3724, 0.9836], ["O", 0.4964, 0.1424, 0.7951], ["O", 0.1064, 0.7557, 0.9286], ["Be", 0.2973, 0.9809, 0.2663], ["Be", 0.0645, 0.0671, 0.8898], ["O", 0.5572, 0.2308, 0.3653], ["Be", 0.1259, 0.4101, 0.2894], ["O", 0.729, 0.6544, 0.4068], ["Ti", 0.386, 0.6821, 0.1714], ["Be", 0.5561, 0.2564, 0.851], ["Be", 0.1004, 0.355, 0.7247], ["Be", 0.4972, 0.3688, 0.6594], ["O", 0.7811, 0.5181, 0.6813], ["Be", 0.0424, 0.253, 0.1271], ["O", 0.4645, 0.7736, 0.0541], ["O", 0.9232, 0.9555, 0.2753], ["Be", 0.0135, 0.878, 0.9467], ["Be", 0.8451, 0.2101, 0.48], ["Be", 0.7812, 0.9742, 0.9574], ["Be", 0.3791, 0.1142, 0.0669], ["O", 0.259, 0.63, 0.0849], ["O", 0.2064, 0.3632, 0.8341], ["O", 0.4772, 0.253, 0.5751], ["Be", 0.8142, 0.9857, 0.3614], ["Be", 0.9665, 0.6184, 0.1897], ["Ti", 0.4429, 0.541, 0.545], ["O", 0.9254, 0.6606, 0.0622], ["Be", 0.3271, 0.4943, 0.327], ["O", 0.8817, 0.0087, 0.6643], ["Be", 0.1404, 0.5143, 0.5238], ["O", 0.2948, 0.8431, 0.8053], ["N", 0.7047, 0.7658, 0.6446], ["O", 0.5862, 0.4798, 0.58], ["Be", 0.5957, 0.7758, 0.135], ["Be", 0.222, 0.1616, 0.2807], ["O", 0.9299, 0.6754, 0.5508], ["O", 0.6938, 0.7318, 0.0349], ["O", 0.4703, 0.512, 0.9998], ["N", 0.3075, 0.8369, 0.2199], ["O", 0.1046, 0.0213, 0.5871], ["Be", 0.579, 0.2458, 0.1215], ["O", 0.0637, 0.9427, 0.8124], ["Be", 0.0175, 0.9859, 0.6866], ["O", 0.4297, 0.0138, 0.3493], ["O", 0.1296, 0.2549, 0.6247], ["Be", 0.4485, 0.132, 0.6568], ["Be", 0.1942, 0.1275, 0.6146], ["O", 0.952, 0.6152, 0.8084], ["O", 0.5627, 0.6132, 0.8279], ["O", 0.1622, 0.6432, 0.4737], ["O", 0.5678, 0.6449, 0.2056], ["Be", 0.1623, 0.5216, 0.1174], ["Be", 0.5248, 0.9066, 0.3294], ["N", 0.757, 0.2858, 0.5691], ["O", 0.1239, 0.41, 0.4353], ["O", 0.0436, 0.9883, 0.0445], ["O", 0.9377, 0.7019, 0.3011], ["O", 0.2997, 0.6043, 0.8324], ["O", 0.491, 0.3569, 0.1801], ["O", 0.7785, 0.8806, 0.4494], ["Be", 0.9921, 0.2004, 0.3019], ["O", 0.1342, 0.7364, 0.6837], ["Be", 0.4374, 0.8011, 0.5183], ["Be", 0.7213, 0.423, 0.5921], ["Be", 0.3805, 0.8814, 0.0861], ["O", 0.7205, 0.4705, 0.1012], ["Be", 0.0869, 0.4099, 0.9149], ["N", 0.7569, 0.1132, 0.4041], ["O", 0.3427, 0.2696, 0.0414]]}, "structure_after_r2scan": {"lattice_angstrom": [[10.828, 0.204, -0.091], [0.204, 11.188, -0.066], [-0.091, -0.066, 10.931]], "sites_fractional": [["Be", 0.1122, 0.9779, 0.458], ["Be", 0.2576, 0.477, 0.7568], ["O", 0.5857, 0.296, 0.9892], ["O", 0.527, 0.903, 0.8148], ["O", 0.725, 0.0436, 0.8386], ["O", 0.5478, 0.8154, 0.426], ["O", 0.8674, 0.8662, 0.9418], ["O", 0.1112, 0.2649, 0.251], ["Be", 0.4321, 0.5719, 0.8827], ["O", 0.5796, 0.3686, 0.7754], ["O", 0.0825, 0.8422, 0.4303], ["Be", 0.8339, 0.6509, 0.6696], ["O", 0.5171, 0.1204, 0.1531], ["Ti", 0.6392, 0.1719, 0.5291], ["O", 0.9738, 0.3828, 0.8139], ["O", 0.9553, 0.1436, 0.8355], ["O", 0.1896, 0.1176, 0.9287], ["Be", 0.6882, 0.192, 0.3136], ["Be", 0.3941, 0.9177, 0.8717], ["Be", 0.8725, 0.4902, 0.7999], ["Ti", 0.7422, 0.9237, 0.61], ["O", 0.3716, 0.4538, 0.6668], ["Be", 0.1738, 0.0438, 0.0474], ["O", 0.2582, 0.0799, 0.162], ["Be", 0.3026, 0.7245, 0.7252], ["O", 0.3522, 0.6361, 0.3291], ["O", 0.1035, 0.535, 0.969], ["N", 0.4345, 0.7085, 0.6291], ["Be", 0.0806, 0.7311, 0.5428], ["Be", 0.1525, 0.8254, 0.8059], ["Be", 0.7126, 0.3928, 0.2178], ["Be", 0.8777, 0.6653, 0.4253], ["Be", 0.6552, 0.4883, 0.7835], ["N", 0.415, 0.4334, 0.4129], ["Be", 0.4173, 0.2903, 0.44], ["Be", 0.531, 0.389, 0.3218], ["O", 0.9407, 0.1674, 0.1728], ["N", 0.6073, 0.0275, 0.6171], ["O", 0.1266, 0.5005, 0.6667], ["Ti", 0.2458, 0.7677, 0.3753], ["Be", 0.919, 0.0157, 0.144], ["Be", 0.6329, 0.0144, 0.1388], ["O", 0.9711, 0.2283, 0.4321], ["O", 0.3242, 0.0894, 0.5913], ["Be", 0.4639, 0.3729, 0.0384], ["Ti", 0.5663, 0.7556, 0.7425], ["Be", 0.6543, 0.5855, 0.3093], ["Be", 0.07, 0.3036, 0.4974], ["Be", 0.0019, 0.6444, 0.9389], ["Be", 0.8076, 0.181, 0.0954], ["O", 0.2551, 0.4387, 0.2153], ["Be", 0.8419, 0.085, 0.7777], ["O", 0.3417, 0.2306, 0.314], ["O", 0.5894, 0.8975, 0.202], ["Be", 0.9755, 0.8312, 0.3262], ["Be", 0.2006, 0.6415, 0.9474], ["O", 0.7133, 0.256, 0.1946], ["Be", 0.2186, 0.255, 0.9468], ["Be", 0.9424, 0.2683, 0.9018], ["Be", 0.6851, 0.7756, 0.4306], ["O", 0.0432, 0.5065, 0.2029], ["Be", 0.4622, 0.143, 0.2928], ["O", 0.076, 0.3011, 0.004], ["O", 0.746, 0.4848, 0.8985], ["Be", 0.8295, 0.7609, 0.0145], ["O", 0.2029, 0.0432, 0.3732], ["O", 0.3217, 0.8662, 0.4824], ["O", 0.6578, 0.4495, 0.3294], ["Be", 0.0512, 0.6226, 0.7051], ["O", 0.8309, 0.2725, 0.9887], ["O", 0.3822, 0.9844, 1.0], ["N", 0.7672, 0.0388, 0.0907], ["Ti", 0.6382, 0.5778, 0.0161], ["Be", 0.3436, 0.3222, 0.1898], ["Be", 0.59, 0.0323, 0.7803], ["Be", 0.3317, 0.0155, 0.4685], ["Be", 0.734, 0.3712, 0.9876], ["O", 0.4941, 0.1475, 0.7947], ["O", 0.1012, 0.7529, 0.9237], ["Be", 0.2933, 0.9834, 0.2662], ["Be", 0.0666, 0.0669, 0.8819], ["O", 0.5581, 0.2318, 0.368], ["Be", 0.1192, 0.413, 0.2864], ["O", 0.7362, 0.6512, 0.4014], ["Ti", 0.3843, 0.6819, 0.1647], ["Be", 0.5579, 0.2572, 0.8525], ["Be", 0.0997, 0.3589, 0.7222], ["Be", 0.4982, 0.3696, 0.6592], ["O", 0.7788, 0.5113, 0.6826], ["Be", 0.0395, 0.2534, 0.1236], ["O", 0.4602, 0.7691, 0.0464], ["O", 0.9283, 0.9511, 0.2767], ["Be", 0.0118, 0.8792, 0.9448], ["Be", 0.8463, 0.2022, 0.4845], ["Be", 0.7793, 0.9807, 0.9564], ["Be", 0.3795, 0.1147, 0.0688], ["O", 0.2496, 0.632, 0.088], ["O", 0.2076, 0.3629, 0.8332], ["O", 0.4734, 0.2534, 0.5763], ["Be", 0.8184, 0.9818, 0.3634], ["Be", 0.9617, 0.6209, 0.1876], ["Ti", 0.4394, 0.5417, 0.548], ["O", 0.9228, 0.6663, 0.0589], ["Be", 0.324, 0.4991, 0.3229], ["O", 0.8779, 0.0057, 0.6616], ["Be", 0.1402, 0.5169, 0.5218], ["O", 0.2982, 0.8382, 0.8108], ["N", 0.7171, 0.7643, 0.6702], ["O", 0.584, 0.4709, 0.5794], ["Be", 0.5938, 0.7757, 0.1279], ["Be", 0.2197, 0.1652, 0.2809], ["O", 0.9434, 0.6672, 0.5586], ["O", 0.6914, 0.7322, 0.0275], ["O", 0.4696, 0.5125, 0.0058], ["N", 0.3114, 0.8393, 0.2226], ["O", 0.099, 0.0277, 0.5849], ["Be", 0.5792, 0.2447, 0.124], ["O", 0.0646, 0.9414, 0.8105], ["Be", 0.0167, 0.9877, 0.685], ["O", 0.4294, 0.018, 0.351], ["O", 0.1262, 0.2612, 0.6203], ["Be", 0.4378, 0.1424, 0.6598], ["Be", 0.1868, 0.1327, 0.6113], ["O", 0.9389, 0.6199, 0.7968], ["O", 0.5628, 0.6096, 0.8334], ["O", 0.1792, 0.6408, 0.4744], ["O", 0.5746, 0.6453, 0.1993], ["Be", 0.1564, 0.5219, 0.1154], ["Be", 0.5193, 0.9074, 0.3244], ["N", 0.7572, 0.2742, 0.5796], ["O", 0.113, 0.4167, 0.4326], ["O", 0.0454, 0.9834, 0.0449], ["O", 0.9441, 0.7008, 0.3054], ["O", 0.2987, 0.6024, 0.8342], ["O", 0.4882, 0.3562, 0.1834], ["O", 0.7834, 0.8736, 0.4465], ["Be", 0.9918, 0.2045, 0.2995], ["O", 0.1385, 0.7358, 0.683], ["Be", 0.4472, 0.8029, 0.5208], ["Be", 0.7218, 0.414, 0.5971], ["Be", 0.3859, 0.8821, 0.0891], ["O", 0.7251, 0.4666, 0.1066], ["Be", 0.0864, 0.4098, 0.9138], ["N", 0.7591, 0.108, 0.4062], ["O", 0.3404, 0.2676, 0.0429]]}, "run_times": ["r²SCAN and HSE06 on the channel's crystal in our DFT code (4 atoms): 11 s on 16 vCPUs (Intel Xeon).", "melt, quench and vibrations of the glass with PET-MAD, 6 runs (145 atoms): 2,854 to 3,184 s each on 4 vCPUs (AMD EPYC).", "r²SCAN relaxation of the glass in our DFT code, 6 runs (145 atoms): 162 to 1,066 s each on 16 vCPUs (Intel Xeon).", "levels of the glass in our DFT code, once with HSE06 and twice with dielectric-dependent PBE0, 6 runs (145 atoms): 240 to 420 s each on 16 vCPUs (Intel Xeon).", "melt and quench of the insulator on the channel with PET-MAD, 10 runs (320 atoms): 1,504 to 1,924 s each on 16 vCPUs (AMD EPYC).", "r²SCAN relaxation of the stack in our DFT code, 10 runs (410 atoms): 298 to 1,055 s each on 16 vCPUs (Intel Xeon)."]}